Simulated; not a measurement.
{"formula": "Sr2CeF8", "space_group": "I-42m", "property": "effective masses", "method": {"name": "r²SCAN without spin–orbit coupling or phonons, as the bare bands' conductivity masses, averaged over each edge's carriers at 300 K", "program": "The DFT code and BoltzTraP2 26.3.1"}, "notes": ["A carrier's mass is the harmonic mean over directions.", "The distance to the next band is the least at one k-point, among the states within 0.1 eV of the edge.", "Values are capped at 50 mₑ. A heavier mass is only rough, and the interpolation's noise can make it far too light.", "Coordinates of k are in the reciprocal axes of the conventional cell.", "The remaining notes are on the crystal's structure and ground state.", "The gap of a halide in r²SCAN is typically 25 to 35% too narrow, by our tests."], "caution": "Some of these results are doubtful; see the notes after them.", "structure": {"cell": {"a": 5.554, "c": 12.02}, "sites": [["Sr", "4e", 0, 0, 0.3289], ["Ce", "2a", 0, 0, 0], ["F", "8i", 0.1782, 0.1782, 0.1639], ["F", "8i", 0.2359, 0.2359, 0.4491]], "relaxed_in": "r²SCAN", "starting_structure": "a calculated one, made by putting other elements into a structure from the Materials Project or the Crystallography Open Database and relaxing it with the learned potential PET-OMat"}, "values": {"electron_mass_mₑ": "over 50", "electron_density_of_states_mass_mₑ": "over 50", "conduction_bottom_at": "Γ", "distance_to_the_next_conduction_band_eV": 0.04, "hole_mass_mₑ": 11, "hole_masses_by_direction_mₑ": {"in the ab plane": 11, "along c": 10}, "hole_density_of_states_mass_mₑ": 19, "effective_density_of_valence_states_at_300_K_per_cm3": 2.1e+21, "valence_top_at": "near k = (0.24, 0.24, 0)", "distance_to_the_next_valence_band_eV": 0.0}, "ground_state": {"method": "r²SCAN", "program": "dft", "energy_above_hull_meV_per_atom": 64, "magnetic_order": "none"}, "notes_on_the_results": {"notes": ["The conduction band comes within 0.02 eV of its bottom at a point near k = (0.24, 0.24, 0) too.", "Electrons, whose edge lies at Γ: 1500 mₑ in all directions. Their band comes within 0.02 eV of that edge at a point near k = (0.24, 0.24, 0), where the gap counts as direct. Their density-of-states mass, with all bands and valleys, is 61 mₑ. At the edge's own wavevector, the next band lies 0.06 eV higher. Among the states within 0.1 eV of the edge, that vertical distance falls to about 0.04 eV.", "With spin–orbit coupling the conduction bottom is at a point near k = (0.25, 0.25, 0), so the electrons' masses may differ from these.", "The conduction band may be cerium's 4f, which r²SCAN misplaces."], "on_the_method": {"known_error": "We have no test on bands as narrow as its electrons' and holes', whose masses depend strongly on the functional, and whose real carriers often hop as small polarons."}}, "run_times": {"this_property": ["r²SCAN single point with band energies, 3 runs (11 atoms, 75 k-points): from 15 s (bands at 1 k-point) to 19 s (bands at 38 k-points) on 4 vCPUs (Intel Xeon), summing to 51 s.", "r²SCAN single point with band energies, 3 runs (11 atoms, 75 k-points): from 19 s to 25 s (both of those: bands at 320 k-points) on 16 vCPUs (Intel Xeon), summing to 65 s.", "BoltzTraP2, band interpolation and Boltzmann transport (11 atoms, 16 bands, 241 irreducible k-points): 7 s on 4 vCPUs (AMD EPYC).", "Together these used 21 vCPU-minutes."]}}